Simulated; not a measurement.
{"formula": "EuZr(AsO4)2", "space_group": "C2/m", "property": "relaxed structure and formation energy", "method": {"name": "r²SCAN", "program": "dft", "known_error": "On oxides and halides in our tests, it missed measured formation enthalpies by 0.07 eV per atom and volumes by 1% on average. Its competing phases and elements may have used any of our builds. Put on one zero, their energies agreed within 0.13 meV per atom in nine of ten, but about one magnetic run in fifty ended in another state."}, "notes": ["A learned potential took the relaxation's first steps, and DFT finished it. No distortion of lower symmetry was looked for, except any that an order of spins or orbitals brings, so the crystal may be unstable against one.", "The hull is built from a list of measured and predicted phases of these elements, in the same method. Most of those were relaxed by a learned potential and then loosely by DFT, which in a few left the potential's cell as it was.", "In our tests the cohesive energies of 22 transition metals missed by 0.4 eV per atom on average, and a compound carries its elements' errors in proportion.", "A label such as O1 counts that element's sites, in the structure's order.", "Through its 6 O, Eu shares edges with 2 Zr, and corners with 6 As. Through its 6 O, Zr shares edges with 2 Eu, and corners with 6 As. Through its 4 O, As shares corners with 3 Eu and 3 Zr.", "Our list of phases has no other structure of this formula, so none was compared.", "r²SCAN can make the volume of a compound of divalent Eu 5% too small.", "Going by its formulas, the lowest mixture of competing phases holds more trivalent Eu than the crystal does. r²SCAN binds that ion too weakly, and so puts the crystal too low against that mixture, by up to about 50 meV per atom.", "r²SCAN can choose the wrong magnetic order in a metal."], "caution": "Some of these results are doubtful; see the notes after them.", "values": {"formation_energy_eV_per_atom": -2.343, "energy_above_hull_meV_per_atom": 75, "cohesive_energy_eV_per_atom": 5.37, "band_gap_eV": 0.0, "states_at_fermi_level_per_eV_per_atom": 0.16, "unenhanced_sommerfeld_coefficient_mJ_per_K2_per_mol_of_atoms": 0.37, "density_g_per_cm3": 4.85, "volume_Å3_per_atom": 14.85, "magnetic_order": "antiferromagnetic", "kind_of_order_is_decided_in_this_method": false, "net_moment_μB_per_formula_unit": 0.0, "dimensions_of_bonding": 3, "is_polar": false, "nearest_neighbours_Å": {"As–O": 1.65, "Zr–O": 2.04, "Eu–O": 2.52}, "neighbours": {"Eu": "6 O (2 at 2.52 and 4 at 2.60 Å) [4 more O at 3.36 Å]", "Zr": "6 O (2 at 2.04 and 4 at 2.12 Å) [ZrO₆ octahedron, angles 83 to 97°]", "As": "4 O (1 at 1.65, 1 at 1.68 and 2 at 1.71 Å) [AsO₄ tetrahedron, angles 106 to 117°]", "O1": "1 As at 1.68 Å and 1 Zr at 2.04 Å (As–O–Zr 139°)", "O2": "1 As at 1.65 Å and 1 Eu at 2.52 Å", "O3": "1 As at 1.71 Å, 1 Zr at 2.12 Å (As–O–Zr 132°) and 1 Eu at 2.60 Å"}, "shortest_distances_of_other_pairs_Å": {"Eu–Zr": 3.76}, "lowest_mixture_of_other_formulas": [{"formula": "EuAsO4", "space_group": "I4_1/a", "share_of_atoms": 0.5, "formation_energy_eV_per_atom": -2.302, "structure_is_by_analogy": true}, {"formula": "Zr2O(AsO4)2", "space_group": "C2/m", "share_of_atoms": 0.271, "formation_energy_eV_per_atom": -2.461, "structure_is_by_analogy": true}, {"formula": "ZrO2", "space_group": "P2_1/c", "share_of_atoms": 0.125, "formation_energy_eV_per_atom": -3.742, "structure_is_from": "the Materials Project"}, {"formula": "As2O3", "space_group": "P2_1/c", "share_of_atoms": 0.104, "formation_energy_eV_per_atom": -1.265, "structure_is_from": "the Materials Project"}], "energy_above_that_mixture_meV_per_atom": 75}, "structure": {"cell": {"a": 8.436, "b": 5.63, "c": 7.51, "beta": 92.01}, "sites": [["Eu", "2a", 0, 0, 0], ["Zr", "2c", 0, 0, 0.5], ["As", "4i", 0.3667, 0, 0.7304], ["O", "4i", 0.2389, 0, 0.5532], ["O", "4i", 0.2905, 0, 0.9301], ["O", "8j", 0.0197, 0.251, 0.291]], "relaxed_in": "r²SCAN", "before_relaxation": {"source": "a guess, made by putting other elements into another crystal's structure, and relaxing or resizing it with learned potentials", "space_group": "C2/m", "cell": {"a": 8.568, "b": 5.633, "c": 7.446, "beta": 90.79}, "sites": [["Eu", "2a", 0, 0, 0], ["Zr", "2c", 0, 0, 0.5], ["As", "4i", 0.3621, 0, 0.7309], ["O", "4i", 0.235, 0, 0.5551], ["O", "4i", 0.285, 0, 0.9347], ["O", "8j", 0.0241, 0.251, 0.2907]]}}, "notes_on_the_results": {"notes": ["The states at the Fermi level are averaged over about 0.1 eV. Its bands overlap so little that this average may be what gives it most of them, so they and the Sommerfeld coefficient are only rough.", "The formation energy is relative to distorted bcc Eu (antiferromagnetic in r²SCAN), ω-Zr (lower in r²SCAN than its usual form), black As (not its usual form) and O₂ molecules.", "The EuAsO₄ in the mixture lies 9 meV per atom below a measured form, which is in space group I4_1/amd (COD 8103016).", "The relaxed crystal is itself among the listed phases, one built by analogy with a form of BaZrAs₂O₈.", "The magnetic order is undecided, since the lowest states are too close to rank with confidence.", "Any gap is under 0.05 eV, as the valence and conduction bands touch or nearly do. r²SCAN puts europium's filled 4f states too high, which often closes a gap. In that functional the crystal's electrons nearly fill whole bands, so the real one may well be a semiconductor."]}, "run_times": {"relaxation_and_ground_state": ["The learned potential PET-OMat, first guess at the structure, which DFT may not use (12 atoms): 10 s on 4 vCPUs (Intel Xeon).", "r²SCAN single point (12 atoms, 48 k-points, spin-polarised): 7 s on 4 vCPUs (AMD EPYC).", "r²SCAN single point, 12 runs (spin-polarised): from 4 s (12 atoms, 144 k-points, light settings) to 31 s (24 atoms, 288 k-points) on 16 vCPUs, summing to 3.5 min.", "r²SCAN relaxation (12 atoms, 245 k-points, spin-polarised, 7 steps): 17 s on 16 vCPUs (AMD EPYC).", "r²SCAN single point with band energies, 2 runs (24 atoms, 288 k-points, spin-polarised): 66 s (bands at 334 k-points) and 2.3 min (bands at 59 k-points) on 16 vCPUs.", "Together these used 1.9 vCPU-hours."]}}